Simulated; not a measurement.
{"formula": "Cs2HgSe2", "space_group": "Pbam", "property": "relaxed structure and ground state", "method": {"name": "r²SCAN", "program": "ABINIT 10.8.3", "in_general": "The crystal is relaxed with density functional theory in ABINIT, a plane-wave PAW code, using r²SCAN, a meta-GGA functional, with spin. DFT starts from a learned potential's guess (PET-MAD or PET-OMat) where that lies near the starting structure, and from the starting structure too where the guess goes far. A few collinear magnetic orders are tried wherever a moment survives, and the relaxation keeps the starting symmetry unless such an order lowers it. All this is at 0 K, for perfectly ordered crystals, without zero-point energy, spin–orbit coupling, a Hubbard U or long-range dispersion forces. ABINIT's PAW files are the JTH set, which was made with PBE."}, "values": {"volume_Å3_per_atom": 42.01, "density_g_per_cm3": 4.94, "formation_energy_eV_per_atom": -1.038, "band_gap_eV": 2.24, "least_direct_gap_eV": 2.26, "magnetic_order": "none"}, "structure": {"cell": {"a": 8.344, "b": 10.469, "c": 4.809}, "sites": [["Cs", "4g", 0.107, 0.3324, 0], ["Hg", "2b", 0, 0, 0.5], ["Se", "4h", 0.2317, 0.5929, 0.5]], "relaxed_in": "r²SCAN", "starting_structure": "a measured one from the Crystallography Open Database", "before_relaxation": {"space_group": "Pbam", "cell": {"a": 8.185, "b": 10.33, "c": 4.711}, "sites": [["Cs", "4g", 0.1078, 0.3331, 0], ["Hg", "2b", 0, 0, 0.5], ["Se", "4h", 0.2302, 0.5944, 0.5]]}}, "measured": ["Measured at 100 K: a = 8.185 Å, b = 10.330 Å and c = 4.711 Å (Donsbach and Dehnen, Inorganic Chemistry Frontiers, 2016; COD 4349600). The relaxed volume is 5.5% larger. In the measured cell, the relaxed fractional coordinates put every atom within 0.02 Å of its measured place."], "notes_on_the_results": {"notes": ["Relaxed Cs₂HgSe₂: space group Pbam, 10 atoms in the primitive cell, 42.01 Å³ per atom, 4.94 g/cm³", "Neighbours: Cs has 6 Se (2 at 3.73, 2 at 3.78 and 2 at 3.79 Å) [distorted CsSe₆ trigonal prism]. Hg has 2 Se at 2.44 Å (180° apart). Se has 1 Hg at 2.44 Å and 6 Cs (2 at 3.73, 2 at 3.78 and 2 at 3.79 Å). The shortest Cs–Cs distance is 3.94 Å.", "Formation energy: −1.038 eV per atom, from bcc Cs (space group Im-3m), solid Hg (space group R-3m) and trigonal Se (space group P3_121).", "Magnetism: no moments survive from a start with parallel spins.", "Band gap (r²SCAN): 2.24 eV, indirect, from a point near k = (0.39, 0, 0) to Γ. At their nearest, the two edges' k-points lie 0.29 Å⁻¹ apart. The least direct gap is 2.26 eV, at Γ. Here k is in the reciprocal axes of the conventional cell."]}, "run_times": {"this_calculation": ["ABINIT, r²SCAN single point (10 atoms, 12 k-points, spin-polarised, light settings): 3.7 min on 16 vCPUs (AMD EPYC).", "The learned potential PET-OMat, finite-difference Hessian to precondition DFT's relaxation, 2 runs (10 atoms): 8 to 9 s each on 4 vCPUs (AMD EPYC).", "ABINIT, r²SCAN relaxation, 2 runs (10 atoms): 6.0 min (54 k-points, 3 steps) and 7.3 min (12 k-points, 4 steps) on 16 vCPUs (AMD EPYC).", "ABINIT, r²SCAN single point with band energies (10 atoms, 24 k-points, bands at 85 k-points): 4.9 min on 16 vCPUs (AMD EPYC).", "Together these used 5.9 vCPU-hours."]}}